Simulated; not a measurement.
{"formula": "BaRhIrGe2", "space_group": "I-4m2", "property": "band gap", "method": {"name": "HSE06, without phonons or spin–orbit coupling", "program": "dft", "known_error": "In our tests HSE06 closed several narrow gaps, of up to 0.3 eV, and an optical one of 0.75 eV. A zero can also be false where the real crystal has a lower symmetry."}, "values": {"band_gap_eV": 0.0, "band_gap_with_spin_orbit_eV": null}, "structure": {"cell": {"a": 4.188, "c": 12.196}, "sites": [["Ba", "2a", 0, 0, 0], ["Rh", "2c", 0, 0.5, 0.25], ["Ir", "2d", 0, 0.5, 0.75], ["Ge", "4e", 0, 0, 0.3526]], "relaxed_in": "r²SCAN", "starting_structure": "a calculated one from the Open Quantum Materials Database"}, "ground_state": {"method": "r²SCAN", "program": "dft", "energy_above_hull_meV_per_atom": 0, "band_gap_eV": 0.0, "band_gap_with_spin_orbit_eV": 0.0, "magnetic_order": "none"}, "notes_on_the_results": {"notes": ["HSE06 with spin–orbit coupling wasn't run, since so plain a metal would have no gap with it either."]}, "run_times": {"this_property": ["HSE06 single point with band energies (5 atoms, 147 k-points, bands at 5 k-points): 58 s on 16 vCPUs (AMD EPYC)."]}}